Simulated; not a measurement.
{"formula": "RbSm2CuSe4", "space_group": "Cmcm", "property": "refractive index and optical absorption", "method": {"name": "r²SCAN+rVV10 by independent particles, moved to HSE06's gap, without excitons, local fields, phonons or spin–orbit coupling", "program": "our DFT code"}, "notes": ["The 4f electrons of Sm are held in the core, so every transition from or to them is missing, and the real crystal can absorb light below these onsets.", "The onsets share the error of HSE06's gap. In our tests on 80 compounds of Cu or Ag, HSE06 missed the measured gap by 0.35 eV on average, and was usually too narrow.", "Coordinates of k are in the reciprocal axes of the conventional cell.", "The remaining notes are on the crystal's structure and ground state.", "Sm is calculated as trivalent, with its 4f electrons held in the core, so their moment and levels are left out. Its PAW file is pslibrary's, regenerated with an added f projector that was set by agreement with VASP.", "Sm's empty 4f level may really lie below the conduction band, and narrow the gap.", "r²SCAN+rVV10 puts Cu's and Ag's filled d levels too high, so such a compound's gap is typically 0.6 to 1.1 eV too narrow, and can close."], "caution": "Some of these results are doubtful; see the notes after them.", "values": {"refractive_index_at_long_wavelengths": 2.53, "electronic_permittivity": 6.38, "refractive_index_at_589_nm": 2.74, "refractive_index_at_589_nm_by_polarisation": {"along a": 2.76, "along b": 2.63, "along c": 2.83}, "birefringence_at_long_wavelengths": 0.129, "birefringence_at_589_nm": 0.197, "abbe_number": null, "onset_of_direct_absorption_at_1_per_μm_eV": 1.94, "onset_above_band_gap_eV": 0.35, "onset_of_direct_absorption_at_10_per_μm_eV": 3.23, "direct_absorption_at_589_nm_per_μm": 1.2, "efficiency_of_an_ideal_solar_cell_0.5_μm_thick_by_direct_absorption_percent": 14.7}, "structure": {"cell": {"a": 4.165, "b": 14.339, "c": 14.424}, "sites": [["Rb", "4c", 0, 0.1086, 0.25], ["Sm", "8f", 0, 0.3652, 0.0628], ["Cu", "4c", 0, 0.838, 0.25], ["Se", "4a", 0, 0, 0], ["Se", "4c", 0, 0.43, 0.25], ["Se", "8f", 0, 0.2638, 0.6132]], "relaxed_in": "r²SCAN+rVV10", "starting_structure": "a measured one from the Crystallography Open Database"}, "ground_state": {"method": "r²SCAN+rVV10", "program": "our DFT code", "energy_above_hull_meV_per_atom": 0, "magnetic_order_without_4f_moments": "none"}, "notes_on_the_results": {"notes": ["Every transition is moved up by 0.64 eV, which makes the least direct gap 1.76 eV, as in HSE06. The band gap in HSE06 is 1.59 eV, and without phonons nothing is absorbed between the two.", "The transition across r²SCAN+rVV10's least direct gap, at the zone-boundary point k = (0, 1, 0), is forbidden or nearly so: its Kane energy 2|p|²/m is under 0.01 eV. The first transition at that point whose mean Kane energy is 1 eV or more lies 1.38 eV higher.", "Some polarisation reaches 1 per μm at 1.89 eV, and at 2.98 eV all of them do, a spread of 1.09 eV. By axis, it is first reached at 1.97 eV along a, 1.89 eV along b and 2.98 eV along c. In between, the strongest absorption falls back to 1.0 per μm, at 2.72 eV.", "Up to 9 eV, the mean ε₂, smoothed, has peaks of 0.32 at 2.2 eV, 9.3 at 3.8 eV and 6.9 at 5.9 eV.", "Light of 589 nm lies above the direct gap, so the index there is the real part of a complex one, which we haven't tested and which can change fast with the wavelength. The mean index rises by 0.1270 from 656 to 486 nm, for an Abbe number of 13.7, which doesn't count, since the crystal absorbs at or near those wavelengths.", "Sunlight (AM1.5G) offers 26.0 mA/cm² above the band gap of 1.59 eV, of which a film 500 nm thick on a mirror, with no reflection at its front, absorbs 12.6 by direct transitions. With only the radiative loss of a perfect absorber with that gap, a film's efficiency would be 14.7%."], "on_the_method": {"known_error": "We have no test with 4f electrons held in the core, and in our tests on 54 other crystals with direct gaps over 1.2 eV, it missed the refractive index measured below the gap by 3% on average."}}, "run_times": {"this_property": ["Our DFT code, HSE06 single point with band energies (16 atoms, 40 k-points, bands at 2 k-points): 2.7 min on 32 vCPUs (AMD EPYC).", "Our DFT code, r²SCAN+rVV10 single point with independent-particle optics, 2 runs (16 atoms, 80 k-points): 67 s (1 k-point for the optics, 45 empty bands) and 19 min (98 empty bands) on 4 vCPUs (AMD EPYC).", "Together these used 2.8 vCPU-hours."]}}